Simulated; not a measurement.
{"formula": "Ta2CN", "space_group": "P4/mmm", "property": "thermal expansion", "method": {"name": "harmonic phonons by finite displacements in r²SCAN", "program": "Our DFT code for the forces and phonopy 4.13 for the interpolation, with our own scripts for the force constants and sums", "known_error": "In our tests of r²SCAN, 11 of 136 crystals with a measured structure had an imaginary mode, and in 7 crystals whose lowest mode was at 20i to 73i cm⁻¹, VASP's lay within 9 cm⁻¹ of it."}, "notes": ["The electrons are smeared by 0.15 eV, which weakens any anomaly that comes from the Fermi surface.", "In a metal an imaginary mode can depend on the functional: in our test on a compound without moments, one of about 70i cm⁻¹ in r²SCAN was a real 75 in PBEsol.", "The k-points can move a metal's low modes far: in our tests a denser mesh raised one by half in one metal, and made a large imaginary one real in another.", "Wavevectors q are in the reciprocal axes of the conventional cell.", "The values leave out spin–orbit coupling."], "caution": "Some of these results are doubtful; see the notes after them.", "structure": {"cell": {"a": 3.129, "c": 4.434}, "sites": [["Ta", "1a", 0, 0, 0], ["Ta", "1d", 0.5, 0.5, 0.5], ["C", "1b", 0, 0, 0.5], ["N", "1c", 0.5, 0.5, 0]], "relaxed_in": "r²SCAN", "starting_structure": "an ordered model of a disordered alloy, made by putting other elements into a structure from the Materials Project or the Crystallography Open Database and relaxing it with the learned potential PET-OMat"}, "values": {"mean_linear_expansion_at_300_K_1e-6_per_K": null}, "ground_state": {"method": "r²SCAN", "program": "our DFT code", "energy_above_hull_meV_per_atom": 178, "magnetic_order": "none"}, "notes_on_the_results": {"notes": ["No expansion was calculated, since the quasi-harmonic approximation needs every phonon to be real.", "The imaginary modes weren't calculated again with more k-points, although too few can make one where the bands are steep.", "There are imaginary modes at 3 of the 10 wavevectors that were calculated. The lowest calculated mode is 78i cm⁻¹ at q = (1/2, 1/4, 1/4). It has 95% of its kinetic energy on Ta, and moves the atoms mostly perpendicular to c. Ta moves furthest. So the crystal, as calculated, would distort at 0 K, unless zero-point motion prevents it. Heat can make such a structure stable, which harmonic phonons can't show.", "The remaining notes are on the crystal's structure and ground state.", "Another structure of this formula, one from the Materials Project in space group I4_1/amd, lies 20 meV per atom below the crystal."]}, "run_times": {"this_property": ["Our DFT code, r²SCAN single point (4 atoms, 4,000 k-points): 9 s on 4 vCPUs (AMD EPYC).", "Our DFT code, r²SCAN single point, 29 runs: from 11 s (4 atoms, 4,000 k-points) to 75 s (16 atoms, 1,000 k-points) on 16 vCPUs, summing to 16 min.", "phonopy, phonon spectrum and thermal properties from given force constants (4 atoms): 2 s on 4 vCPUs (AMD EPYC).", "phonopy, phonon density of states from given force constants (4 atoms): 2 s on 4 vCPUs (AMD EPYC).", "Together these used 4.4 vCPU-hours."]}}